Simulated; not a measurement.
{"formula": "BaPbOS", "space_group": "Pca2_1", "property": "relaxed structure and formation energy", "method": {"name": "r²SCAN+rVV10", "program": "dft"}, "notes": ["A learned potential took the relaxation's first steps, and DFT finished it. No distortion of lower symmetry was looked for, except any that an order of spins or orbitals brings, so the crystal may be unstable against one.", "The values with spin–orbit coupling rest on a further run, with no atom moved. All the others leave it out. In our tests on four compounds of Pb, formation energies lay 0.12 eV per atom below measured enthalpies on average without the coupling, and 0.03 below with it.", "The hull is built from a list of measured and predicted phases of these elements, in the same method. Most of those were relaxed by a learned potential and then loosely by DFT, which in a few left the potential's cell as it was.", "Without spin–orbit coupling, which lowers free atoms of Tl, Pb, Bi and Po, the cohesive energy is too high.", "The formation energy is relative to bcc Ba, fcc Pb, O₂ molecules and orthorhombic S₈.", "Our list of phases has no other structure of this formula, so none was compared.", "The gap in r²SCAN+rVV10 is typically 20 to 30% too narrow, by our tests.", "With spin–orbit coupling a gap in r²SCAN+rVV10 is usually too narrow, so it needn't be nearer the real one than the gap without."], "structure": {"cell": {"a": 7.507, "b": 7.658, "c": 7.326}, "sites": [["Ba", "4a", 0.079, 0.1028, 0], ["Pb", "4a", 0.049, 0.6043, 0.0828], ["O", "4a", 0.1166, 0.1749, 0.6363], ["S", "4a", 0.2091, 0.7626, 0.7986]], "relaxed_in": "r²SCAN+rVV10", "before_relaxation": {"source": "a calculated one from the Open Quantum Materials Database", "space_group": "Pca2_1", "cell": {"a": 7.543, "b": 7.82, "c": 7.399}, "sites": [["Ba", "4a", 0.0743, 0.1016, 0], ["Pb", "4a", 0.0454, 0.6083, 0.0876], ["O", "4a", 0.1186, 0.1701, 0.6405], ["S", "4a", 0.2057, 0.7594, 0.8019]]}}, "values": {"formation_energy_eV_per_atom": -1.795, "energy_above_hull_meV_per_atom": 73, "cohesive_energy_eV_per_atom": 4.61, "band_gap_eV": 2.41, "gap_is_direct": true, "least_direct_gap_eV": 2.41, "density_g_per_cm3": 6.19, "volume_Å3_per_atom": 26.32, "magnetic_order": "none", "formation_energy_with_spin_orbit_eV_per_atom": -1.753, "band_gap_with_spin_orbit_eV": 2.29, "least_direct_gap_with_spin_orbit_eV": 2.32, "dimensions_of_bonding": 3, "is_polar": true, "nearest_neighbours_Å": {"Pb–O": 2.13, "Ba–O": 2.55, "Pb–S": 2.69}, "neighbours": {"Ba": "3 O (1 at 2.55, 1 at 2.74 and 1 at 2.77 Å) and 3 S (1 at 3.15, 1 at 3.24 and 1 at 3.31 Å) [1 more S at 3.76 Å]", "Pb": "1 O at 2.13 Å and 2 S at 2.69 and 2.70 Å [PbOS₂ trigonal pyramid]", "O": "1 Pb at 2.13 Å and 3 Ba (1 at 2.55, 1 at 2.74 and 1 at 2.77 Å)", "S": "2 Pb at 2.69 and 2.70 Å (123° apart) and 3 Ba (1 at 3.15, 1 at 3.24 and 1 at 3.31 Å)"}, "shortest_distances_of_other_pairs_Å": {"Ba–Pb": 3.87}, "lowest_mixture_of_other_formulas": [{"formula": "BaPb2O2S", "space_group": "P2_1/m", "share_of_atoms": 0.75, "formation_energy_eV_per_atom": -1.674, "structure_is_from": "Alexandria"}, {"formula": "BaS", "space_group": "Fm-3m", "share_of_atoms": 0.25, "formation_energy_eV_per_atom": -2.448, "structure_is_from": "the Materials Project"}], "energy_above_that_mixture_meV_per_atom": 73}, "notes_on_the_results": {"notes": ["Through its 3 O and 3 S, Ba shares edges with 4 Ba and 3 Pb, and corners with 4 Ba (Ba–O/S–Ba 115 to 140°) and 3 Pb. Through its 1 O and 2 S, Pb shares edges with 3 Ba, and corners with 3 Ba and 2 Pb (Pb–S–Pb 123°).", "The strongest bonds, judged by their lengths, form a three-dimensional network only if contacts that aren't among the listed neighbours are counted too, of which the shortest is Ba–Pb at 3.89 Å.", "No moments survive from a start with parallel spins.", "The band gap is direct, at the zone-boundary point k = (0, 0.5, 0). Here k is in the reciprocal axes of the conventional cell."], "on_the_method": {"known_error": "On compounds with a large volume per atom in our tests, it missed measured formation enthalpies by 0.06 eV per atom and volumes by 1.7% on average. Its competing phases and elements may have used any of our builds. Put on one zero, their energies agreed within 0.13 meV per atom in nine of ten, but about one magnetic run in fifty ended in another state."}}, "run_times": {"relaxation_and_ground_state": ["The learned potential PET-MAD, first guess at the structure, which DFT may not use (16 atoms): 14 s on 4 vCPUs (Intel Xeon).", "r²SCAN+rVV10 single point, 2 runs (16 atoms, 3×3×3 k-mesh): 17 s and 38 s (spin-polarised) on 4 vCPUs (Intel Xeon).", "r²SCAN+rVV10 single point (16 atoms, 96 k-points): 14 s on 16 vCPUs (Intel Xeon).", "r²SCAN+rVV10 relaxation (16 atoms, 3×3×3 k-mesh, 9 steps): 32 s on 16 vCPUs (Intel Xeon).", "r²SCAN+rVV10 single point with band energies (16 atoms, 36 k-points, bands at 37 k-points): 16 s on 16 vCPUs (Intel Xeon).", "r²SCAN+rVV10 single point with band energies (16 atoms, 36 k-points, bands at 5 k-points): 30 s on 4 vCPUs (Intel Xeon).", "r²SCAN+rVV10+SOC single point with band energies, 2 runs (16 atoms, 3×3×3 k-mesh): 35 s (bands at 15 k-points) and 37 s (with a search for the band edges over many further k-points) on 16 vCPUs (Intel Xeon).", "Together these used 42 vCPU-minutes."]}}